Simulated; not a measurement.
{"material": "amorphous Ta₈₇Al₁₃ oxide", "family": "amorphous high-κ oxides", "design": {"base": "Ta", "second": "Al", "second_percent": 13, "third": null, "third_percent": 0, "fourth": null, "fourth_percent": 0, "nitrogen": 0}, "nominal_atomic_percent": {"Al": 3.86, "O": 70.33, "Ta": 25.82}, "method": "One cell of this glass, which learned potentials quenched from the melt and DFT then relaxed. One cell's values scatter about the glass's. Springs kept the hot anions from pairing. So fast a quench leaves more disorder than a real glass has, and the composition may really crystallise or unmix. VASP then calculated the cells in r²SCAN+rVV10 at one k-point, without spin. A cell counts as relaxed if no force is over 0.15 eV/Å. A learned potential proposes how the ions follow a strain or a field, and directions in which it slides are pinned. That can leave one cell's modulus a fifth too high. The moduli are Voigt's averages, an upper bound. Neighbours are counted within 1.32 times the cation's usual distance to its three nearest anions, and their means are over the cations. The mean bond length averages each kind of bond's median. The formation energy is from the elements' crystals and molecules, whose runs had their own cutoff and k-meshes, with no correction. The electrons' responses are plain r²SCAN's. The spectrum is of independent electrons on a finer mesh, with the empty bands raised by HSE06's shift. Tauc's line is fitted where α is 30,000 to 200,000 per cm, and no gap is given where it ends well below the cells' lowest transitions. The index is at 633 nm, from ε∞ in a finite field, with that spectrum's dispersion.", "check_against_measurements": {"summary": "Against measurements on dense films and bulk glasses of oxides and oxynitrides, this method's mean error, and its root-mean-square error in a change, were: density 1% low and 5% (45 cases); Young's modulus 18% low and 21% (29 cases); index 1% high and 3% (34 cases); dielectric constant κ 3% low and 37% (76 cases); Tauc gap 13% low and 23% (31 cases, and 1 with no value). Over amorphous materials of all sorts, they were 1% high and 2% for 50 bond lengths, and 1% high and 13% for 53 coordination numbers. No formation energy or thermal conductivity was compared.", "properties": {"density": {"bar": "met", "least_change_taken_as_resolved": "12%"}, "Young's modulus": {"bar": "missed, with an error in a change of 21% (23% among films), against a bar of 11% and 64% for predicting no change", "least_change_taken_as_resolved": "26%"}, "refractive index": {"bar": "missed, with an error in a change of 4.1% among films, against a bar of 3.5% and 19% for predicting no change", "least_change_taken_as_resolved": "7%"}, "dielectric constant κ": {"bar": "missed, with an error in a change of 37% (45% among films), against a bar of 15% and 90% for predicting no change", "least_change_taken_as_resolved": "57%"}, "Tauc gap": {"bar": "missed, with an error in a change of 23%, against a bar of 9% and 39% for predicting no change", "least_change_taken_as_resolved": "26%"}, "mean bond length": {"bar": "missed, with an error in a change of 2.7% among films, against a bar of 2% and 22% for predicting no change", "least_change_taken_as_resolved": "4%"}, "mean coordination number": {"bar": "missed, with an error in a change of 13% (15% among films), against a bar of 10% and 69% for predicting no change", "least_change_taken_as_resolved": "17%"}}}, "atoms_in_the_cell": {"Al": 4, "O": 71, "Ta": 26}, "density_g_per_cm3": 6.775, "youngs_modulus_gpa": 78.06, "mean_coordination": 5.333, "mean_bond_length_angstrom": 1.93, "formation_energy_ev_per_atom": -3.016, "static_dielectric_constant": 16.038, "refractive_index": 2.005, "tauc_gap_ev": 4.736, "bulk_modulus_gpa": 66.951, "shear_modulus_gpa": 29.893, "electronic_dielectric_constant": 3.864, "hse06_gap_between_levels_at_gamma_ev": 4.621, "failures": [], "structure_from_the_learned_potential": {"cubic_cell_side_angstrom": 11.39, "positions_angstrom": {"Al": [[2.503, 8.191, 3.237], [0.922, 7.691, 7.477], [9.983, 9.832, 6.805], [6.266, 6.128, 9.417]], "O": [[6.284, 1.262, 3.349], [5.252, 10.275, 8.479], [2.453, 2.674, 4.451], [4.721, 2.051, 1.499], [9.405, 6.496, 4.178], [1.84, 4.409, 9.142], [4.287, 1.193, 5.499], [0.212, 5.434, 11.106], [10.869, 0.16, 7.34], [10.934, 0.174, 2.807], [1.657, 9.752, 3.626], [1.302, 10.586, 9.889], [6.258, 1.572, 7.316], [2.192, 1.295, 8.186], [2.154, 4.304, 2.291], [9.903, 11.327, 10.981], [6.668, 4.311, 5.854], [7.63, 7.093, 2.029], [2.397, 7.322, 8.384], [0.164, 9.83, 0.995], [6.632, 7.147, 5.037], [10.749, 3.612, 2.054], [8.258, 1.103, 8.923], [9.365, 2.716, 6.842], [4.685, 3.781, 3.734], [3.993, 3.21, 7.119], [4.75, 6.086, 1.74], [0.643, 7.172, 5.852], [2.849, 2.076, 10.738], [5.406, 5.059, 8.364], [7.857, 6.658, 9.012], [0.38, 4.701, 4.291], [0.981, 7.907, 10.676], [9.409, 8.166, 7.208], [8.923, 5.516, 6.488], [0.403, 2.819, 11.041], [1.441, 1.85, 1.959], [7.36, 4.893, 3.264], [11.322, 6.645, 8.504], [3.101, 6.166, 10.908], [9.187, 9.379, 2.585], [3.475, 8.878, 10.433], [7.359, 3.57, 8.652], [2.904, 10.924, 0.6], [0.782, 7.407, 3.017], [5.713, 8.634, 0.949], [8.901, 5.252, 0.609], [4.845, 8.071, 6.854], [7.613, 10.083, 9.121], [1.557, 0.399, 5.882], [9.221, 2.809, 10.812], [9.775, 4.715, 9.061], [8.513, 0.878, 1.75], [11.234, 1.919, 4.597], [8.46, 10.758, 6.699], [6.998, 3.433, 1.141], [10.714, 10.004, 5.164], [1.1, 3.097, 6.65], [6.565, 0.739, 11.273], [5.944, 10.383, 6.017], [3.381, 0.585, 2.999], [2.768, 9.858, 7.595], [0.231, 9.303, 7.59], [2.894, 8.257, 1.417], [8.043, 9.945, 0.523], [5.211, 7.529, 9.624], [6.181, 5.941, 11.199], [3.975, 8.828, 4.17], [3.015, 6.515, 3.929], [11.103, 2.289, 8.652], [6.574, 9.433, 3.58]], "Ta": [[0.566, 11.002, 4.314], [4.511, 1.804, 3.761], [4.177, 8.792, 8.46], [9.394, 6.475, 8.017], [10.441, 4.065, 0.261], [1.304, 10.861, 8.081], [6.866, 11.167, 7.532], [2.74, 2.089, 6.306], [1.753, 9.388, 0.123], [9.894, 10.73, 1.48], [4.454, 7.491, 0.138], [3.019, 1.273, 1.085], [7.222, 5.344, 1.32], [5.502, 8.798, 5.133], [1.47, 2.672, 9.539], [10.985, 1.937, 6.582], [9.124, 2.966, 8.901], [0.796, 3.1, 3.275], [6.824, 1.643, 1.527], [11.292, 6.504, 4.315], [8.103, 11.292, 10.4], [7.746, 5.7, 4.91], [1.525, 6.24, 9.905], [7.36, 8.895, 2.006], [3.665, 5.147, 2.929], [5.923, 3.545, 7.378]]}}, "structure_relaxed_by_dft": {"cubic_cell_side_angstrom": 11.339, "positions_angstrom": {"Al": [[2.514, 8.135, 3.216], [0.976, 7.634, 7.434], [9.935, 9.768, 6.784], [6.247, 6.084, 9.383]], "O": [[6.243, 1.2, 3.313], [5.21, 10.283, 8.449], [2.389, 2.628, 4.387], [4.672, 2.117, 1.516], [9.413, 6.494, 4.201], [1.842, 4.428, 9.078], [4.209, 1.13, 5.485], [0.235, 5.469, 11.102], [10.791, 0.127, 7.333], [10.859, 0.195, 2.782], [1.664, 9.687, 3.622], [1.339, 10.533, 9.851], [6.181, 1.615, 7.288], [2.139, 1.29, 8.106], [2.172, 4.216, 2.227], [9.894, 11.24, 10.867], [6.619, 4.369, 5.878], [7.574, 7.054, 2.14], [2.443, 7.318, 8.371], [0.243, 9.823, 1.011], [6.67, 7.145, 5.034], [10.65, 3.623, 1.961], [8.152, 1.112, 8.872], [9.254, 2.688, 6.8], [4.652, 3.733, 3.806], [3.914, 3.241, 7.026], [4.843, 5.998, 1.796], [0.731, 7.153, 5.798], [2.828, 2.089, 10.629], [5.29, 5.036, 8.398], [7.846, 6.584, 9.002], [0.406, 4.679, 4.208], [0.997, 7.912, 10.62], [9.372, 8.098, 7.214], [8.964, 5.43, 6.511], [0.365, 2.861, 10.937], [1.366, 1.816, 1.849], [7.375, 4.817, 3.304], [11.336, 6.562, 8.453], [3.13, 6.125, 10.921], [9.222, 9.298, 2.556], [3.514, 8.841, 10.39], [7.318, 3.636, 8.609], [2.991, 10.899, 0.555], [0.796, 7.383, 2.923], [5.733, 8.606, 0.968], [8.788, 5.272, 0.614], [4.885, 8.026, 6.844], [7.556, 10.049, 9.114], [1.482, 0.397, 5.847], [9.11, 2.721, 10.775], [9.763, 4.672, 9.254], [8.485, 0.872, 1.653], [11.138, 1.924, 4.548], [8.403, 10.685, 6.69], [6.929, 3.438, 1.13], [10.638, 9.937, 5.129], [1.026, 3.096, 6.614], [6.459, 0.719, 11.227], [5.888, 10.375, 6.0], [3.305, 0.58, 2.952], [2.771, 9.822, 7.518], [0.234, 9.223, 7.563], [2.944, 8.217, 1.416], [8.043, 9.879, 0.513], [5.242, 7.522, 9.574], [6.125, 5.956, 11.156], [3.982, 8.74, 4.156], [2.97, 6.437, 3.909], [10.999, 2.279, 8.583], [6.578, 9.448, 3.593]], "Ta": [[0.546, 10.94, 4.275], [4.469, 1.755, 3.752], [4.16, 8.754, 8.425], [9.4, 6.415, 8.027], [10.305, 4.112, 0.145], [1.292, 10.792, 8.04], [6.812, 11.15, 7.526], [2.673, 2.088, 6.234], [1.831, 9.36, 0.134], [9.889, 10.666, 1.422], [4.513, 7.438, 0.139], [3.002, 1.309, 1.042], [7.116, 5.332, 1.389], [5.508, 8.764, 5.127], [1.44, 2.688, 9.452], [10.882, 1.902, 6.535], [9.036, 2.937, 8.86], [0.724, 3.077, 3.165], [6.781, 1.636, 1.513], [11.304, 6.491, 4.263], [8.052, 11.26, 10.394], [7.772, 5.68, 4.918], [1.552, 6.223, 9.907], [7.372, 8.865, 2.043], [3.659, 5.068, 2.927], [5.834, 3.57, 7.355]]}}, "run_times": ["melt and quench on the learned potential PET-MAD-S 1.6 (with VASP's single points, to correct its pressure), 6 runs (101 atoms): 6,665 to 11,068 s each on 4 vCPUs (AMD EPYC).", "r²SCAN+rVV10 relaxation in VASP, 6 runs (101 atoms): 351 to 1,124 s each on 16 vCPUs (AMD EPYC, Intel Xeon).", "r²SCAN response to a field in VASP, 4 runs (101 atoms): 951 to 2,588 s each on 16 vCPUs (AMD EPYC, Intel Xeon).", "r²SCAN+rVV10 force constants in VASP, 4 runs (101 atoms): 504 to 689 s each on 16 vCPUs (AMD EPYC, Intel Xeon).", "r²SCAN+rVV10 elastic constants in VASP, 6 runs (101 atoms): 772 to 2,433 s each on 16 vCPUs (AMD EPYC, Intel Xeon).", "HSE06 levels in VASP, 4 runs (101 atoms): 298 to 410 s each on 16 vCPUs (AMD EPYC).", "r²SCAN optical spectrum in VASP, 4 runs (101 atoms): 639 to 855 s each on 16 vCPUs (AMD EPYC, Intel Xeon)."]}